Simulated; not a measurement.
{"material": "amorphous SiO₂/largely crystalline HfO₂ with an oxide layer of 50% Ac and 50% Ge", "family": "dipole layers between amorphous silica and largely crystalline hafnia", "design": {"dopant": "Ge", "codopant": "Ac", "share": 50}, "added_cations_1e14_per_cm2": {"Ac": 3.63, "Ge": 3.63}, "method": "Learned potentials made this structure. NEP89 quenched the two films, and PET-MAD relaxed them, and then, with every mass set to 25 u, melted the middle of the stack at 5000 K, held it at 3200 K for 4.5 ps, cooled it to 1400 K in 9 ps and then to 100 K, and relaxed it. r²SCAN at 500 eV (PAW, Γ point, dipole correction) then relaxed it for up to 12 steps, towards 0.12 eV/Å. Atoms tagged 0 stayed where the potentials put them, and those tagged 2 moved as one body. The undoped stacks' and crystalline oxides' values were calculated beforehand in the DFT code, with the same PAW files. A threshold shift is the vacuum step of a blank, which is the same stack with a layer of HfO₂, less this stack's.", "check_against_measurements": "This method missed its check: for six elements, differences between mean shifts were 0.32 V off, where 0.25 was allowed and predicting no change gives 0.44. That supports a large change's direction, and not its size. The other quantities are unchecked. No measured shift was compared for Ac. No measured shift was compared for Ge.", "limits": "There is no silicon channel, gate metal or fixed charge, and the layer was put at the interface by hand. The potentials have no explicit long-range electrostatics. PET-MAD's energies favour large dipoles more than r²SCAN's do, so it probably exaggerates differences between layers. The slab's free faces can set its gap. The melt's height is fixed by an assumed volume for each oxide, which the added thickness mostly repeats.", "note": "This is one small glass. Its step scatters from glass to glass by 0.6 to 1.2 V, depending on the layer, so only the mean of many is a prediction. A state's shares are as the DFT code divides it among the atoms, and another division would give other shares.", "zero_of_the_shifts": "The blank only adds HfO₂ to HfO₂, which should shift nothing, yet its vacuum step lies 0.26 ± 0.05 V from that of the stack with no layer, for an unknown cause. So the zero of these shifts is unsure by about that much, and those from the blank were mostly more negative than the measured ones.", "threshold_shift_of_all_cells_V": {"mean": -0.442, "standard_error": 0.082, "cells": 124, "mean_from_the_stack_with_no_layer": -0.177}, "r2SCAN": {"vacuum_step_hafnia_less_silica_eV": -1.021, "slab_gap_eV": 3.614, "highest_filled_state_shares": {"O": 0.95, "Si": 0.0, "Hf": 0.01, "Ge": 0.02, "Ac": 0.02}, "lowest_empty_state_shares": {"O": 0.42, "Si": 0.0, "Hf": 0.57, "Ge": 0.0, "Ac": 0.0}, "threshold_shift_V": -0.834, "largest_force_left_eV_per_angstrom": 0.348, "dopants": {"Ac": {"effective_coordination_number": 5.7, "oxygen_bond_angstrom": 2.568, "share_of_its_oxygens_on_Si": 0.14, "share_of_its_oxygens_on_Hf": 0.57}, "Ge": {"effective_coordination_number": 4.25, "oxygen_bond_angstrom": 1.784, "share_of_its_oxygens_on_Si": 0.12, "share_of_its_oxygens_on_Hf": 0.53}}, "Si_O_Si_bridges": 45, "oxygens_on_one_Si": 6, "O_O_bonds": 0}, "structure_from_the_learned_potentials": {"cell_angstrom": [10.5, 10.5, 29.0], "elements": "O O O O O O O O O O Si O O Si O Si O Si Si Si O O Si O Si Si O O O O O O O O O Si Si Si Si O O O O Si Si Si Si O O O O O O Si O Si Si Si O Si Si O O O Si O O O O O O O Hf O O Hf O O O Hf Hf O Hf O Hf Hf Hf Hf O Hf O O Hf O O O Hf Hf Hf O O O O O O O O O O O O Hf Hf O Hf Hf O O O Hf O O Hf O O O O O Hf O O O O O O Hf O O Hf O O O O Hf O Ge O O O O O Ge Ac Ac O O O O O Ac Ge Ge O O O Ac", "tags": "0000001010011001100101110011100000010111111100110101001010111010101111111112112222111122112121221122222111122212112212111111212121221221221122221111111111111111111111", "positions_angstrom": [[5.554, 1.892, 5.988], [6.562, 4.452, 5.48], [10.26, 9.547, 7.425], [0.335, 1.472, 8.544], [4.855, 10.169, 7.352], [3.696, 0.195, 5.012], [10.256, 3.852, 11.594], [0.95, 10.071, 5.099], [0.903, 8.485, 12.122], [6.982, 8.707, 7.453], [5.445, 3.518, 6.282], [2.231, 0.156, 11.746], [4.793, 9.378, 12.046], [2.313, 3.588, 5.916], [0.058, 5.784, 7.691], [4.302, 6.458, 9.325], [2.248, 4.932, 12.337], [0.138, 5.9, 6.076], [1.889, 1.726, 8.148], [4.894, 7.772, 12.002], [4.656, 7.613, 8.258], [2.802, 6.028, 8.734], [0.047, 7.185, 11.579], [8.073, 4.298, 9.736], [2.177, 0.62, 5.472], [10.296, 10.442, 8.754], [7.745, 6.173, 13.516], [9.945, 0.084, 11.897], [8.663, 2.047, 10.697], [8.821, 9.131, 5.395], [3.919, 3.954, 5.824], [5.776, 3.847, 7.872], [0.394, 7.495, 5.727], [2.238, 0.575, 7.08], [6.264, 9.827, 5.212], [5.6, 10.398, 11.101], [7.304, 8.705, 5.84], [3.028, 1.382, 10.99], [1.195, 5.716, 8.977], [7.142, 0.164, 11.597], [8.857, 10.35, 9.504], [5.68, 5.575, 9.488], [4.019, 7.074, 10.825], [1.379, 3.979, 11.358], [7.601, 5.665, 5.922], [6.919, 4.729, 8.676], [8.603, 0.496, 10.971], [4.643, 1.226, 11.186], [7.612, 5.646, 7.545], [7.775, 3.847, 12.321], [9.173, 5.46, 5.476], [8.979, 7.604, 11.457], [2.057, 3.175, 7.463], [10.387, 9.056, 5.883], [0.84, 9.714, 9.766], [5.102, 0.3, 5.868], [6.955, 4.706, 13.412], [5.566, 8.991, 8.218], [1.328, 4.29, 9.756], [0.871, 9.902, 11.353], [8.733, 3.587, 11.078], [7.103, 7.134, 5.385], [5.44, 4.782, 12.873], [1.957, 2.213, 5.049], [7.796, 7.486, 12.558], [1.336, 4.87, 5.566], [5.75, 9.676, 9.668], [6.455, 7.474, 11.688], [2.227, 2.615, 11.615], [0.575, 6.713, 10.136], [2.851, 1.461, 9.398], [8.146, 10.069, 15.861], [6.134, 0.419, 19.924], [2.827, 8.314, 18.793], [9.898, 6.181, 18.526], [1.208, 7.2, 22.456], [4.143, 1.72, 15.769], [8.03, 1.73, 20.281], [8.207, 5.834, 23.932], [9.958, 4.535, 23.561], [4.71, 1.95, 22.459], [4.71, 5.831, 23.928], [10.291, 4.931, 19.974], [8.473, 9.829, 19.648], [2.749, 9.984, 19.816], [2.992, 6.372, 19.612], [6.456, 9.783, 23.558], [6.46, 4.538, 23.559], [1.445, 1.705, 20.344], [6.402, 5.91, 19.859], [6.456, 8.311, 22.166], [2.972, 0.775, 18.326], [1.207, 1.949, 22.46], [1.203, 1.737, 16.139], [1.206, 8.64, 23.981], [8.205, 0.582, 23.935], [7.98, 3.034, 18.674], [9.784, 8.064, 19.528], [9.955, 9.785, 23.559], [2.958, 3.06, 22.174], [9.958, 3.061, 22.173], [8.204, 8.64, 23.978], [4.711, 3.391, 23.985], [2.29, 6.631, 14.738], [1.013, 7.018, 20.353], [4.33, 4.874, 15.431], [6.442, 7.681, 15.925], [4.704, 0.581, 23.931], [9.958, 8.31, 22.169], [2.957, 8.312, 22.169], [4.721, 9.681, 20.096], [8.207, 7.199, 22.453], [3.067, 2.955, 19.596], [10.178, 7.633, 15.169], [4.706, 7.199, 22.454], [2.959, 4.535, 23.561], [8.095, 7.17, 20.325], [1.208, 5.83, 23.929], [7.991, 4.558, 19.881], [10.038, 0.979, 19.812], [6.201, 3.025, 17.692], [1.779, 4.567, 19.827], [3.721, 5.408, 13.652], [3.449, 6.116, 17.684], [8.208, 3.392, 23.985], [4.501, 4.594, 19.58], [9.955, 5.782, 21.973], [3.128, 3.265, 17.71], [8.208, 1.948, 22.46], [4.765, 1.882, 20.3], [1.207, 3.388, 23.988], [2.95, 0.533, 21.974], [10.041, 3.061, 19.26], [2.958, 5.784, 21.974], [9.953, 0.532, 21.975], [4.678, 4.486, 17.352], [4.707, 8.639, 23.982], [6.455, 0.533, 21.974], [10.199, 2.983, 15.834], [4.775, 7.034, 20.362], [1.204, 0.58, 23.933], [6.459, 5.783, 21.971], [6.46, 3.062, 22.171], [2.956, 9.786, 23.559], [0.614, 9.726, 19.672], [8.274, 10.05, 17.772], [0.08, 6.18, 12.813], [2.32, 9.912, 15.924], [9.126, 8.485, 17.628], [6.344, 5.796, 17.886], [4.428, 7.281, 13.461], [6.905, 9.065, 15.011], [6.442, 1.799, 15.555], [8.342, 6.169, 16.433], [0.073, 4.809, 15.151], [6.627, 0.217, 17.932], [5.547, 10.074, 14.864], [9.332, 1.747, 14.679], [8.802, 3.734, 16.991], [10.454, 10.082, 14.859], [2.786, 1.052, 16.556], [0.607, 6.34, 14.475], [7.111, 4.099, 14.877], [7.941, 8.752, 13.584], [9.305, 1.032, 17.817], [3.82, 8.023, 16.249]]}, "structure_after_r2SCAN": {"cell_angstrom": [10.5, 10.5, 29.0], "elements": "O O O O O O O O O O Si O O Si O Si O Si Si Si O O Si O Si Si O O O O O O O O O Si Si Si Si O O O O Si Si Si Si O O O O O O Si O Si Si Si O Si Si O O O Si O O O O O O O Hf O O Hf O O O Hf Hf O Hf O Hf Hf Hf Hf O Hf O O Hf O O O Hf Hf Hf O O O O O O O O O O O O Hf Hf O Hf Hf O O O Hf O O Hf O O O O O Hf O O O O O O Hf O O Hf O O O O Hf O Ge O O O O O Ge Ac Ac O O O O O Ac Ge Ge O O O Ac", "tags": "0000001010011001100101110011100000010111111100110101001010111010101111111112112222111122112121221122222111122212112212111111212121221221221122221111111111111111111111", "positions_angstrom": [[5.554, 1.892, 5.988], [6.562, 4.452, 5.48], [10.26, 9.547, 7.425], [0.335, 1.472, 8.544], [4.855, 10.169, 7.352], [3.696, 0.195, 5.012], [10.192, 3.708, 11.556], [0.95, 10.071, 5.099], [0.807, 8.4, 12.12], [6.982, 8.707, 7.453], [5.445, 3.518, 6.282], [2.186, 0.07, 11.703], [4.679, 9.243, 11.98], [2.313, 3.588, 5.916], [0.058, 5.784, 7.691], [4.252, 6.438, 9.287], [2.14, 4.826, 12.377], [0.138, 5.9, 6.076], [1.889, 1.726, 8.148], [4.719, 7.634, 12.002], [4.656, 7.613, 8.258], [2.72, 6.058, 8.707], [-0.11, 7.123, 11.668], [8.1, 4.232, 9.649], [2.177, 0.62, 5.472], [10.296, 10.442, 8.754], [7.476, 6.138, 13.689], [9.874, 0.038, 11.872], [8.411, 2.002, 10.816], [8.821, 9.131, 5.395], [3.919, 3.954, 5.824], [5.776, 3.847, 7.872], [0.394, 7.495, 5.727], [2.238, 0.575, 7.08], [6.264, 9.827, 5.212], [5.54, 10.288, 11.124], [7.304, 8.705, 5.84], [2.989, 1.298, 10.988], [1.125, 5.728, 9.023], [7.093, -0.014, 11.611], [8.831, 10.405, 9.467], [5.658, 5.572, 9.464], [3.894, 6.988, 10.774], [1.311, 3.893, 11.354], [7.601, 5.665, 5.922], [6.919, 4.729, 8.676], [8.526, 0.434, 10.978], [4.602, 1.138, 11.244], [7.612, 5.646, 7.545], [7.674, 4.073, 12.179], [9.173, 5.46, 5.476], [8.823, 7.614, 11.702], [2.057, 3.175, 7.463], [10.387, 9.056, 5.883], [0.781, 9.67, 9.78], [5.102, 0.3, 5.868], [6.818, 4.628, 13.421], [5.566, 8.991, 8.218], [1.306, 4.291, 9.773], [0.802, 9.829, 11.382], [8.657, 3.551, 11.049], [7.103, 7.134, 5.385], [5.249, 4.587, 13.059], [1.957, 2.213, 5.049], [7.559, 7.444, 12.713], [1.336, 4.87, 5.566], [5.731, 9.655, 9.659], [6.29, 7.308, 11.744], [2.165, 2.533, 11.582], [0.372, 6.638, 10.189], [2.863, 1.436, 9.386], [7.247, 10.031, 16.038], [5.176, 0.177, 20.028], [1.944, 8.107, 18.921], [9.001, 5.988, 18.63], [0.268, 6.938, 22.559], [3.253, 1.503, 15.795], [7.063, 1.496, 20.389], [7.268, 5.572, 24.035], [9.018, 4.273, 23.664], [3.77, 1.689, 22.562], [3.77, 5.57, 24.031], [9.368, 4.701, 20.065], [7.595, 9.571, 19.771], [1.815, 9.805, 19.967], [2.1, 6.122, 19.658], [5.516, 9.522, 23.661], [5.521, 4.276, 23.662], [0.531, 1.438, 20.47], [5.575, 5.682, 19.945], [5.517, 8.049, 22.269], [2.073, 0.637, 18.508], [0.267, 1.687, 22.563], [0.238, 1.736, 16.294], [0.267, 8.378, 24.084], [7.266, 0.32, 24.038], [7.165, 2.786, 18.681], [8.896, 7.86, 19.616], [9.016, 9.524, 23.662], [2.019, 2.799, 22.277], [9.018, 2.799, 22.276], [7.265, 8.379, 24.081], [3.772, 3.129, 24.088], [1.977, 6.364, 14.885], [0.099, 6.774, 20.462], [3.978, 4.344, 15.475], [5.695, 7.613, 15.971], [3.765, 0.32, 24.034], [9.018, 8.049, 22.272], [2.018, 8.05, 22.272], [3.756, 9.468, 20.333], [7.268, 6.937, 22.556], [2.142, 2.706, 19.659], [9.815, 7.442, 15.296], [3.767, 6.938, 22.557], [2.019, 4.273, 23.664], [7.184, 6.935, 20.427], [0.269, 5.568, 24.032], [7.106, 4.298, 19.964], [9.082, 0.737, 19.94], [5.407, 2.723, 17.675], [0.865, 4.338, 19.836], [3.475, 5.286, 13.777], [2.647, 5.894, 17.732], [7.269, 3.13, 24.088], [3.575, 4.306, 19.639], [9.015, 5.52, 22.076], [2.29, 2.966, 17.73], [7.268, 1.687, 22.564], [3.816, 1.652, 20.416], [0.267, 3.127, 24.091], [2.01, 0.271, 22.077], [9.15, 2.798, 19.465], [2.018, 5.522, 22.077], [9.014, 0.271, 22.078], [3.883, 4.252, 17.471], [3.768, 8.378, 24.085], [5.515, 0.272, 22.077], [9.254, 2.925, 15.646], [3.87, 6.741, 20.451], [0.265, 0.319, 24.036], [5.52, 5.522, 22.074], [5.521, 2.8, 22.274], [2.017, 9.525, 23.662], [-0.288, 9.499, 19.768], [7.278, 9.809, 17.88], [-0.046, 6.066, 12.855], [1.475, 9.898, 16.193], [8.293, 8.332, 17.691], [5.515, 5.557, 17.977], [4.159, 7.122, 13.411], [6.172, 8.988, 15.041], [5.49, 1.806, 15.313], [7.682, 6.067, 16.459], [-0.462, 4.685, 15.162], [5.546, -0.405, 18.112], [4.915, 10.047, 14.611], [8.546, 1.49, 14.587], [8.152, 3.608, 17.152], [9.686, 9.946, 15.16], [1.869, 1.117, 16.741], [0.256, 6.174, 14.589], [7.141, 3.896, 14.811], [7.472, 8.673, 13.787], [8.211, 0.861, 18.017], [3.055, 8.061, 16.603]]}, "run_times": ["melt and quench of 2 cells with the learned potential PET-MAD, 64 runs (166 atoms): 2,563 to 6,130 s each on 4 vCPUs (AMD EPYC, Intel Xeon).", "r²SCAN relaxation, 128 runs (166 atoms): 280 to 3,673 s each on 16 vCPUs (AMD EPYC, Intel Xeon).", "HSE06 single point, 4 runs (166 atoms): 729 to 1,142 s each on 16 vCPUs (AMD EPYC)."]}